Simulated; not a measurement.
{"formula": "C13H16O3", "space_group": "P2_1", "property": "relaxed structure and formation energy", "method": {"name": "r²SCAN+rVV10", "program": "dft", "known_error": "On molecular and organic crystals with hydrogen in our tests, none with a Hubbard U, it put 14 formation energies 0.1 eV per atom below their measured enthalpies, and made volumes 5% too small, on average. Its competing phases and elements may have used any of our builds. Put on one zero, their energies agreed within 0.13 meV per atom in nine of ten, but about one magnetic run in fifty ended in another state."}, "notes": ["The hull is built from a list of measured and predicted phases of these elements, in the same method. Most of those were relaxed by a learned potential and then loosely by DFT, which in a few left the potential's cell as it was.", "The formation energy leaves out zero-point energy, which matters with so much hydrogen.", "The cohesive energy is relative to free atoms, and not to free molecules.", "An organic compound can lie far above the hull and still keep, since its bonds change only over high barriers.", "The groups are judged by their atoms' distances, and leave out bonds to metals.", "A label such as C1 counts that element's sites, in the structure's order.", "The formation energy is relative to graphite, H₂ molecules and O₂ molecules.", "Our list of phases has no other structure of this formula, so none was compared.", "In a crystal of molecules, the gap in r²SCAN+rVV10 was typically 35 to 45% narrower than by G₀W₀ in our tests."], "structure": {"cell": {"a": 8.067, "b": 6.196, "c": 10.927, "beta": 97.07}, "sites": [["C", "2a", 0.0351, 0.0043, 0.4463], ["C", "2a", 0.1188, 0.1884, 0.2589], ["C", "2a", 0.1686, 0.0263, 0.3611], ["C", "2a", 0.1896, 0.8677, 0.9802], ["C", "2a", 0.192, 0.8014, 0.3064], ["C", "2a", 0.2234, 1, 0.8834], ["C", "2a", 0.2641, 0.6655, 0.9963], ["C", "2a", 0.2852, 0.9737, 0.5704], ["C", "2a", 0.3241, 0.0856, 0.4519], ["C", "2a", 0.3302, 0.9314, 0.8002], ["C", "2a", 0.3626, 0.0686, 0.6918], ["C", "2a", 0.3734, 0.5965, 0.915], ["C", "2a", 0.405, 0.7285, 0.8178], ["H", "2a", 0.0011, 0.1387, 0.2065], ["H", "2a", 0.0753, 0.7458, 0.2549], ["H", "2a", 0.1011, 0.3491, 0.2951], ["H", "2a", 0.104, 0.9229, 0.0427], ["H", "2a", 0.1661, 0.1586, 0.8721], ["H", "2a", 0.2147, 0.1957, 0.1965], ["H", "2a", 0.2316, 0.6811, 0.3769], ["H", "2a", 0.238, 0.5619, 0.0717], ["H", "2a", 0.2593, 0.3765, 0.5009], ["H", "2a", 0.2869, 0.8119, 0.2435], ["H", "2a", 0.3164, 0.8024, 0.5667], ["H", "2a", 0.3171, 0.233, 0.7014], ["H", "2a", 0.4375, 0.0158, 0.4237], ["H", "2a", 0.4341, 0.4404, 0.9282], ["H", "2a", 0.489, 0.6739, 0.7538], ["H", "2a", 0.4968, 0.0764, 0.6857], ["O", "2a", 0.1153, 0.4992, 0.583], ["O", "2a", 0.1021, 0.9834, 0.5635], ["O", "2a", 0.3522, 0.309, 0.465]], "relaxed_in": "r²SCAN+rVV10", "before_relaxation": {"source": "a measured one from the Crystallography Open Database", "space_group": "P2_1", "cell": {"a": 8.246, "b": 6.313, "c": 11.129, "beta": 97.94}, "sites": [["C", "2a", 0.0399, 0, 0.4481], ["C", "2a", 0.1207, 0.1849, 0.2654], ["C", "2a", 0.1714, 0.0236, 0.3653], ["C", "2a", 0.1929, 0.8705, 0.974], ["C", "2a", 0.1946, 0.8043, 0.3107], ["C", "2a", 0.2247, 0.9975, 0.8781], ["C", "2a", 0.2661, 0.6743, 0.9928], ["C", "2a", 0.2857, 0.9701, 0.5713], ["C", "2a", 0.3222, 0.0825, 0.4559], ["C", "2a", 0.3305, 0.9285, 0.7988], ["C", "2a", 0.363, 0.0619, 0.6921], ["C", "2a", 0.3724, 0.6045, 0.9152], ["C", "2a", 0.4032, 0.7304, 0.8191], ["H", "2a", 0.0205, 0.1401, 0.2179], ["H", "2a", 0.0926, 0.7572, 0.2667], ["H", "2a", 0.1048, 0.3205, 0.301], ["H", "2a", 0.1216, 0.9179, 0.0261], ["H", "2a", 0.1751, 0.1296, 0.8667], ["H", "2a", 0.205, 0.1958, 0.2141], ["H", "2a", 0.2301, 0.7057, 0.3746], ["H", "2a", 0.2442, 0.5898, 0.0571], ["H", "2a", 0.2685, 0.3567, 0.496], ["H", "2a", 0.2755, 0.8128, 0.2566], ["H", "2a", 0.3185, 0.8213, 0.5674], ["H", "2a", 0.3202, 0.2033, 0.701], ["H", "2a", 0.4195, 0.0185, 0.4293], ["H", "2a", 0.423, 0.4731, 0.9276], ["H", "2a", 0.4741, 0.6817, 0.7671], ["H", "2a", 0.4803, 0.0737, 0.6923], ["O", "2a", 0.1062, 0.4948, 0.5814], ["O", "2a", 0.1068, 0.9799, 0.564], ["O", "2a", 0.3482, 0.3028, 0.4713]]}}, "values": {"formation_energy_eV_per_atom": -0.26, "energy_above_hull_meV_per_atom": 141, "cohesive_energy_eV_per_atom": 4.83, "band_gap_eV": 4.68, "gap_is_direct": true, "least_direct_gap_eV": 4.68, "density_g_per_cm3": 1.35, "volume_Å3_per_atom": 8.47, "magnetic_order": "none", "covalent_groups_of_non_metals_per_formula_unit": {"C13H16O3": 1}, "dimensions_of_bonding": 0, "is_polar": true, "nearest_neighbours_Å": {"H–O": 0.98, "C–H": 1.08, "C–O": 1.22, "C–C": 1.39}, "neighbours": {"C1": "2 O at 1.22 and 1.33 Å (122° apart) and 1 C at 1.51 Å", "C2 and C5": "3 H at 1.09 Å and 1 C at 1.52 to 1.54 Å", "C3": "4 C (1 at 1.51, 1 at 1.52 and 2 at 1.54 Å)", "C4, C6, C7, C12 and C13": "1 H at 1.08 to 1.09 Å and 2 C at 1.39 to 1.40 Å (C–C–C 120 to 121°)", "C8 and C9": "1 H at 1.09 Å, 1 O at 1.41 to 1.47 Å and 2 C at 1.51 to 1.54 Å", "C10": "3 C (1 at 1.39, 1 at 1.40 and 1 at 1.51 Å)", "C11": "2 H at 1.09 Å (108° apart) and 2 C at 1.51 Å (C–C–C 112°)", "H1, H2, H3, H4, H5, H6, H7, H8, H10, H11, H12, H13, H14, H15 and H16": "1 C at 1.08 to 1.09 Å", "H9": "1 O at 0.98 Å, facing 1 O at 1.73 Å (O–H···O 172°)", "O1": "1 C at 1.22 Å", "O2": "2 C at 1.33 and 1.47 Å (110° apart)", "O3": "1 H at 0.98 Å and 1 C at 1.41 Å"}, "lowest_mixture_of_other_formulas": [{"formula": "CH4", "space_group": "I-43m", "share_of_atoms": 0.391, "formation_energy_eV_per_atom": -0.258, "structure_is_from": "the Materials Project"}, {"formula": "C", "share_of_atoms": 0.328}, {"formula": "H2O", "space_group": "R-3", "share_of_atoms": 0.281, "formation_energy_eV_per_atom": -1.067, "structure_is_from": "the Materials Project"}], "energy_above_that_mixture_meV_per_atom": 141}, "measured": ["Measured at an unlisted temperature: a = 8.246 Å, b = 6.313 Å, c = 11.129 Å and β = 97.94° (Manaviazar et al., Organic letters, 2016; COD 1543361). The relaxed volume is 5.5% smaller. In the measured cell, the relaxed fractional coordinates put every atom but H within 0.09 Å of its measured place, and every H within 0.26 Å. A measured place of H is often rough, above all where it was found with X-rays, which hardly see H and put it too near the atom that it is bonded to."], "notes_on_the_results": {"notes": ["DFT reaches this structure both by itself and after a learned potential has taken the relaxation's first steps. No distortion of lower symmetry was looked for, except any that an order of spins or orbitals brings, so the crystal may be unstable against one.", "Its volume ends 6% smaller than in the measured structure from which it began. The calculation leaves out thermal and zero-point expansion.", "The strongest bonds, judged by their lengths, form separate C₁₃H₁₆O₃ groups, and the shortest contact between those is H–O at 1.73 Å. Between atoms other than H it is O–O at 2.70 Å.", "No moments survive from a start with parallel spins.", "The band gap is direct, at the zone-boundary point k = (0.5, 0, −0.5). Here k is in the reciprocal axes of the conventional cell."]}, "run_times": {"relaxation_and_ground_state": ["The learned potential PET-MAD, first guess at the structure, which DFT may not use (64 atoms): 38 s on 4 vCPUs (AMD EPYC).", "r²SCAN+rVV10 single point, 2 runs (64 atoms, 18 k-points, spin-polarised): 15 to 17 s each on 16 vCPUs (AMD EPYC).", "r²SCAN+rVV10 relaxation, 3 runs (64 atoms): from 26 s (72 k-points, 2 steps) to 31 s (12 k-points, 13 steps) on 16 vCPUs, summing to 88 s.", "r²SCAN+rVV10 single point with band energies, 3 runs (64 atoms, 18 k-points): from 13 s (bands at 15 k-points) to 31 s (bands at 54 k-points) on 16 vCPUs (AMD EPYC), summing to 62 s.", "Together these used 51 vCPU-minutes."]}}